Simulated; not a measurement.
{"formula": "LaC2", "space_group": "C2/c", "property": "orbital make-up of the electronic states", "method": {"name": "r²SCAN, with Löwdin's projections of the states", "program": "our DFT code", "known_error": "In our tests on 61 crystals, our DFT code and VASP agreed within 0.05 eV on a centre and 1 point on a share nine times in ten, but another choice of orbitals often changes a share by 10 to 60% of itself, and typically moves a centre by 0.1 eV, or by 0.3 for an early metal's d and 0.7 for a metal's p."}, "notes": ["Our DFT code projects the states on free atoms' orbitals, made orthogonal by Löwdin's method, and our own script averages over energy, so counts and shares are approximate.", "A shell's centre is the mean energy of the middle 80% of its filled states, over all its element's atoms, and its marks are the means around their 10% and 90% points. Its count includes its share of the bonds, so a formally empty shell has one too.", "Energies are from the Fermi level, and states are counted down to −12 eV, or −17 for La 5d and C 2p. A shell may have gaps between its marks, so its centre is a mean and needn't be a level. Weight in a distant band can pull a mark far out, and the centre too.", "Densities of states are of both spins, and are converged to about 5%, except beside narrow peaks and in dips. Those at the Fermi level are averaged over about 0.1 eV, so beside a steep edge they take in its tail.", "The rest of the states lies in shells that aren't named, such as most elements' outer s, or in no orbital, as between the atoms. Most metals' empty p shells aren't projected on, so their neighbours' counts and shares take in part of that weight.", "The d shell of La is wide enough to take in part of the neighbours' states, so its weight in the filled states and at the Fermi level can be too high.", "The f shell of La is empty in the free atom, so its count is mixed in from other states, and its weight in the filled states and at the Fermi level depends much on the projection."], "structure": {"cell": {"a": 6.865, "b": 4.402, "c": 7.116, "beta": 105.36}, "sites": [["La", "4e", 0, 0.1972, 0.25], ["C", "8f", 0.2055, 0.3636, 0.9501]], "relaxed_in": "r²SCAN", "starting_structure": "a calculated one from the Alexandria database"}, "values": {"filled_shells": {"La 5d": {"electrons_per_atom": 1.7, "centre_eV": -3.54, "lower_mark_eV": -8.2, "upper_mark_eV": -0.4}, "La 4f": {"electrons_per_atom": 0.2, "centre_eV": -2.66, "lower_mark_eV": -5.8, "upper_mark_eV": -0.2}, "C 2p": {"electrons_per_atom": 3.0, "centre_eV": -4.38, "lower_mark_eV": -9.7, "upper_mark_eV": -2.5}}, "states_at_the_fermi_level_per_eV_per_atom": 0.28, "mean_states_per_eV_per_atom_in_ranges_from_the_fermi_level": {"−1.5 to 0 eV": 0.21, "−0.3 to 0 eV": 0.31, "0 to 0.3 eV": 0.32, "0 to 1.5 eV": 0.41}, "shares_at_the_fermi_level_percent": {"La 5d": 50, "C 2p": 36, "La 4f": 11, "the rest": 3}, "states_at_the_fermi_level_per_eV_per_atom_of_its_element": {"La 5d": 0.42, "La 4f": 0.094, "C 2p": 0.15}}, "ground_state": {"method": "r²SCAN", "program": "our DFT code", "energy_above_hull_meV_per_atom": 0, "magnetic_order": "none"}, "notes_on_the_results": {"notes": ["Within 1.5 eV of the Fermi level the density of states, per eV and atom and averaged over about 0.1 eV, is highest (0.56) at the upper end of that range. Within 1.5 eV of the Fermi level it is lowest (0.057) at the lower end of that range."]}, "run_times": {"this_property": ["Our DFT code, r²SCAN single point with density of states (6 atoms, 500 k-points, 3,240-point k-mesh for the density of states): 20 s on 16 vCPUs (AMD EPYC)."]}}